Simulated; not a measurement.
{"formula": "Ca12Rh5", "space_group": "I4/m", "property": "Bader charges", "method": {"name": "r²SCAN, with Bader's analysis of the density", "program": "our DFT code", "known_error": "In our tests on over 100 crystals, our DFT code's and VASP's mean charges of an element differed by 0.01 e in the median, and by about 0.3 e at most, in perchlorates, where our DFT code's match a calculation with all the electrons."}, "notes": ["Sites are numbered by element in the order of the structure's list, and are given only where an element's atoms differ by 0.05 e or more.", "A Bader charge is not an oxidation state: in a salt it's usually smaller, and in an alloy it also counts how the atoms share the space.", "Our own script averages the atoms' charges, and gives any maximum of the density on a bond between two like atoms of a non-metal or metalloid to those atoms.", "Electrons between the atoms, as in an electride, count as an atom's unless the density has a maximum there."], "values": {"mean_charges_e": {"Ca": 1.17, "Rh": -2.81}, "charges_of_unlike_sites_e": {"Rh1": -2.94, "Rh2": -2.78}, "mean_basin_volumes_Å3": {"Ca": 16.8, "Rh": 49.3}}, "structure": {"cell": {"a": 11.578, "c": 6.68}, "sites": [["Ca", "8h", 0.0582, 0.3756, 0], ["Ca", "16i", 0.1126, 0.822, 0.2531], ["Rh", "2a", 0, 0, 0], ["Rh", "8h", 0.193, 0.5965, 0]], "relaxed_in": "r²SCAN", "starting_structure": "a calculated one from the Open Quantum Materials Database"}, "ground_state": {"method": "r²SCAN", "program": "our DFT code", "energy_above_hull_meV_per_atom": 69, "magnetic_order": "none"}, "run_times": {"this_property": ["Our DFT code, r²SCAN single point with Bader charges (17 atoms, 180 k-points): 26 s on 16 vCPUs (Intel Xeon)."]}}